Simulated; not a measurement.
{"formula": "Fe6SnSi", "space_group": "P4/mmm", "property": "surface energy and work function", "of": {"face": "(1 0 0)", "terminations": ["Fe3Si, with Fe3Sn at 1.94 Å beneath it as cut", "Fe3Sn, with Fe3Si at 1.94 Å beneath it as cut"]}, "method": {"name": "r²SCAN on a slab", "program": "dft", "known_error": "In our r²SCAN tests on four faces of Fe and Ni, work functions were 0.25 to 1.0 eV too low, and Fe's mean surface energy matched measurement; other magnets' are untested."}, "notes": ["The slab was started in the crystal's magnetic order, and no other was tried at the face.", "The surface stress is rough: in our test on one face of a metal, it went from 0.8 to 1.9 N/m with the mesh and the thickness.", "The moments are sizes, for each element's outermost atoms, however deep those lie. Each is within a sphere whose radius is about 0.4 of its atom's shortest bond, so a change in that bond at the face changes the value by that alone.", "The slab's two sides differ, so its energy and stress are their means, and any pair of numbers is in the order of the terminations.", "The slab is bare and stoichiometric. A learned potential (PET-OMat) chose its cut and starting positions, from which r²SCAN relaxed it, with its middle held. A reconstruction may have been missed, and no other thickness was tried.", "The values leave out spin–orbit coupling.", "The remaining notes are on the crystal's structure and ground state.", "r²SCAN puts the magnetic metals Cr, Fe and Co too low in energy beside many of their compounds, so one that has been made can seem unstable, most of all where that element is among its competing phases. r²SCAN puts grey tin, the reference for Sn, about 0.1 eV per atom too far below white tin, the metal (against the real difference in Mehl et al., arXiv:2010.07168). So a metal's formation energy can be about 0.1 eV too high for each Sn atom, as our fit to measured intermetallics also finds, with a wide scatter. That changes its energy above the hull only where elemental Sn is a competing phase.", "r²SCAN can give a metal moments that are too large, or that the real one lacks, and can choose the wrong order."], "structure": {"cell": {"a": 3.873, "c": 6.744}, "sites": [["Fe", "1a", 0, 0, 0], ["Fe", "1d", 0.5, 0.5, 0.5], ["Fe", "4i", 0, 0.5, 0.229], ["Sn", "1b", 0, 0, 0.5], ["Si", "1c", 0.5, 0.5, 0]], "relaxed_in": "r²SCAN", "starting_structure": "a calculated one from the Open Quantum Materials Database", "slab": {"atoms": 24, "thickness_A": 11.6, "surface_cell": {"a": 3.87, "b": 6.74, "gamma": 90.0}}}, "values": {"mean_surface_energy_J_per_m2": 1.88, "work_function_eV": [4.55, 4.42], "mean_tensile_surface_stress_averaged_over_directions_N_per_m": 2.4, "outer_atoms_move_out_from_slab_middle_A": [{"Fe": {"least": -0.08, "greatest": 0.07}, "Si": -0.08}, {"Fe": {"least": -0.21, "greatest": 0.0}, "Sn": 0.29}], "moment_within_spheres_of_topmost_atoms_μB": [{"Fe": 2.92}, {"Fe": 2.81}], "their_moment_within_spheres_in_the_crystal_μB": [{"Fe": 2.65}, {"Fe": 2.63}]}, "ground_state": {"method": "r²SCAN", "program": "dft", "energy_above_hull_meV_per_atom": 95, "magnetic_order": "ferromagnetic"}, "notes_on_the_results": {"notes": ["The cut breaks 30.6 Fe–Fe (2.48 to 2.74 Å), 15.3 Fe–Si (2.48 to 2.74 Å) and 15.3 Fe–Sn (2.66 to 2.74 Å) bonds per nm², for the two new faces together."]}, "run_times": {"this_property": ["The learned potential PET-OMat, first guess at the structure, which DFT may not use (8 atoms): 10 s on 4 vCPUs (AMD EPYC).", "The learned potential PET-OMat, screening and relaxations of candidate slabs, 4 runs (at most 96 atoms): from 26 s (1 face) to 3.2 min (13 faces) on 16 vCPUs (AMD EPYC), summing to 5.9 min.", "r²SCAN relaxation in a fixed cell, 4 runs (spin-polarised, cell with vacuum): from 34 s (16 atoms, 100 k-points, 5 steps) to 5.8 min (64 atoms, 25 k-points, 6 steps) on 16 vCPUs (AMD EPYC), summing to 10 min.", "r²SCAN single point, 8 runs (spin-polarised): from 22 s (8 atoms, 1,960 k-points) to 5.6 min (64 atoms, 49 k-points, cell with vacuum) on 16 vCPUs (AMD EPYC), summing to 12 min.", "Together these used 7.6 vCPU-hours.", "These runs were for 4 cuts of its faces together."]}}